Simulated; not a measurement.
{"formula": "Cd4Al6MoO16", "space_group": "I-43m", "property": "second-order optical susceptibility", "method": {"name": "r²SCAN perturbation theory to third order, for the electrons at low frequency with the ions held", "program": "The DFT code, with our own scripts for the figures over directions", "known_error": "In our tests on 17 crystals with gaps over 1.5 eV in r²SCAN, a main entry was typically 15% from the one measured with infrared light and at worst 3 times it, in NaNO₂, and small entries were far rougher."}, "notes": ["The response has local fields but no excitons, and keeps r²SCAN's own gap, which is about 3.6 eV on its k-mesh, though a mesh can miss the band edges.", "d is half of χ⁽²⁾, in Voigt's notation with x, y and z along a, b and c. Symmetry, and Kleinman's at low frequency, gives the entries that aren't listed, and all change sign in the inverted crystal.", "A powder's d is Kurtz and Perry's root mean square over orientations, which ignores phase matching. The largest d is a size, without its sign.", "A direction in square brackets is a lattice vector's.", "The remaining notes are on the crystal's structure and ground state.", "In a wide-gap oxide of Ti, V, Nb, Ta, Mo or W, the gap in r²SCAN is typically 0 to 15% below the measured edge of absorption, by our tests."], "structure": {"cell": {"a": 9.209}, "sites": [["Cd", "8c", 0.2504, 0.2504, 0.2504], ["Al", "12d", 0.25, 0.5, 0], ["Mo", "2a", 0, 0, 0], ["O", "8c", 0.1105, 0.1105, 0.1105], ["O", "24g", 0.1444, 0.1444, 0.5658]], "relaxed_in": "r²SCAN", "starting_structure": "a calculated one from the Materials Cloud three-dimensional crystals database, as copied in the data set Massive Atomic Diversity"}, "values": {"powder_d_pm_per_V": 0.55, "largest_d_with_pump_and_harmonic_polarised_alike_pm_per_V": 0.75, "light_polarised_for_that_d": "along [111]", "d_pm_per_V": {"d14": 0.65}, "refractive_index": 1.725, "miller_ratio_pm_per_V": 0.071}, "ground_state": {"method": "r²SCAN", "program": "dft", "energy_above_hull_meV_per_atom": 39, "magnetic_order": "none"}, "notes_on_the_results": {"notes": ["Miller's ratio is the powder's d over the cube of the mean linear susceptibility. The run bounds its own numerical error at 0.01 pm/V in an entry of d."]}, "run_times": {"this_property": ["r²SCAN DFPT Raman tensors and χ⁽²⁾ with their ground state (27 atoms, 2×2×2 k-mesh, 3×3×3 k-mesh for the density and further k-points of its own for the field's response): 68 s on 16 vCPUs (Intel Xeon)."]}}